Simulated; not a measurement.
{"formula": "Ca2Au", "space_group": "C2/m", "property": "Mössbauer parameters", "of": {"nucleus": "197Au"}, "method": {"name": "r²SCAN", "program": "dft", "known_error": "Those of linear gold(I) were 11 to 38% too small, and those of square-planar gold(III) up to 1.9 mm/s off, most of all where the measured one is near zero."}, "notes": ["Spin–orbit coupling is left out, which can move the gradients at and beside Au. In our tests it moved some heavy elements' by next to nothing, and Bi's in Bi₂Se₃ by over half.", "The line was fitted to shifts from −1.47 to +2.45 mm/s, so one outside that range may be further off."], "structure": {"cell": {"a": 13.002, "b": 4.035, "c": 8.694, "beta": 125.58}, "sites": [["Ca", "4i", 0.0818, 0, 0.384], ["Ca", "4i", 0.3272, 0, 0.9197], ["Au", "4i", 0.3769, 0, 0.3128]], "relaxed_in": "r²SCAN", "starting_structure": "a calculated one from the Alexandria database"}, "values": {"sites": {"Au": {"isomer_shift_mm_per_s": null, "quadrupole_splitting_mm_per_s": 1.11, "Vzz_1e21_V_per_m2": 9.96, "asymmetry": 0.57, "Vzz_axis": "along b"}}}, "ground_state": {"method": "r²SCAN", "program": "dft", "energy_above_hull_meV_per_atom": 35, "magnetic_order": "none"}, "notes_on_the_results": {"notes": ["The parameters are for atoms at rest. Velocities are for the γ ray of 77.3 keV. The splitting has the sign of eQVzz, for the ground level's tabulated quadrupole moment Q of +547 mb (Stone, IAEA, INDC(NDS)-0833, 2021).", "At Au the isomer shift comes out as +6.94 mm/s.", "By Löwdin's projections in the DFT code, Au's d orbitals hold 9.69 electrons, and dxy + dx²−y² − (dxz + dyz)/2 − dz² is 0.00, with z along the axis of Vzz. These counts move charge from anions to cations, so they compare only between sites with like neighbours, and to about 0.03 electron. A positive imbalance makes Vzz more positive, but uneven p orbitals, which aren't counted, often outweigh it.", "The isomer shift is against a source in Pt, from the density at the nucleus by a straight line that is fitted to the measured shifts of 12 sites. It misses those by nearly a fifth of their range, so the shift isn't given as a value.", "The remaining notes are on the crystal's structure and ground state.", "Another structure of this formula, one from Alexandria in space group Pnma, lies 30 meV per atom below the crystal."]}, "run_times": {"this_property": ["r²SCAN single point with electric field gradients (6 atoms, 2,304 k-points): 56 s on 16 vCPUs (Intel Xeon).", "r²SCAN single point with electric field gradients on a coarser k-mesh as a check (6 atoms, 1,080 k-points): 98 s on 4 vCPUs (Intel Xeon).", "r²SCAN single point (6 atoms, 480 k-points): 32 s on 4 vCPUs (Intel Xeon).", "Together these used 24 vCPU-minutes."]}}